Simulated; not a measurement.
{"formula": "SrVO3", "space_group": "P2_1/m", "property": "vacancy", "of": {"defect": "O vacancy", "site": ["O", "2e", 0.5169, 0.25, 0.1178], "charge": 0}, "method": {"name": "r²SCAN+U (U = 1 eV on V) supercell, relaxed in a fixed cell", "program": "dft", "known_error": ""}, "notes": ["It is in a ferromagnetic supercell of 80 atoms that repeats every 10.9 Å.", "With a U, the energy of elemental O has a shift that is fitted to measured formation enthalpies.", "In the compound the chemical potential of O is at most its element's, and wherever it is lower, the vacancy costs less by as much.", "Only the neutral defect was calculated, though in a crystal with a gap a charged one may cost less.", "An element's sites are numbered in the order in which the structure lists them.", "The remaining notes are on the crystal's structure and ground state.", "r²SCAN+U can choose the wrong magnetic order, or give one to a crystal that really has none.", "A U can give moments to a compound with one d electron that really has none, as it does the metal SrVO₃, and VO₂, whose ions really pair."], "caution": "The crystal's structure or ground state is in some doubt; see the notes after the results.", "values": {"formation_energy_with_its_atom_put_in_its_element_eV": 5.57, "element_as": "O₂'s fitted energy", "change_of_net_moment_muB": 0.0}, "structure": {"cell": {"a": 5.842, "b": 4.006, "c": 6.907, "beta": 110.38}, "sites": [["Sr", "2e", 0.0145, 0.25, 0.2623], ["V", "2e", 0.4976, 0.25, 0.8392], ["O", "2e", 0.2082, 0.25, 0.6437], ["O", "2e", 0.5169, 0.25, 0.1178], ["O", "2e", 0.7943, 0.25, 0.8355]], "relaxed_in": "r²SCAN+U (U = 1 eV on V)", "starting_structure": "a calculated one from the Open Quantum Materials Database"}, "ground_state": {"method": "r²SCAN+U", "program": "dft", "energy_above_hull_meV_per_atom": 24, "magnetic_order": "ferromagnetic", "kind_of_order_is_decided_in_this_method": false}, "notes_on_the_results": {"notes": ["Of the sites that DFT relaxed, the cheapest is O2.", "Relaxing moves the nearest atoms: 3 V by 0.01 Å inwards on average.", "The crystal's gap in r²SCAN+U is 1.13 eV, and the vacancy leaves 1.0 electrons in it, about 0.4 eV above the valence band.", "Taken as a simple anion's, the vacancy frees two electrons. A U can hold them on single atoms, so relaxations were started with them on chosen atoms, and with none chosen. In the lowest, they go partly to 1 V at 1.9 Å from the empty site. The moment within that atom's sphere is 0.6 μB, against 0.8 in the crystal. Every start ended in that state. Other placements may be lower.", "A learned potential (PET-OMat) gave DFT its first guesses, and found no other low minimum by pushing the atoms around this vacancy. Also relaxed: O1, 0.21 eV higher (its largest move is O's 0.25 Å and its highest filled level lies about 0.9 eV above the valence band); O3, 0.24 eV higher (its largest move is O's 0.32 Å and its highest filled level lies about 0.9 eV above the valence band).", "The remaining notes are on the crystal's structure and ground state.", "The crystal lies 24 meV per atom above another structure of this formula, one built by analogy with a form of CaVO₃, in space group Cmmm.", "Another structure of this formula, a measured one (COD 1512117) in space group Pm-3m, lies 12 meV per atom below the crystal.", "The magnetic order is undecided, since the lowest states are too close to rank with confidence.", "The gap depends on the order: in r²SCAN+U and on the same k-points, another state, with opposed spins and no net moment, has a gap that is 0.08 eV wider."]}, "run_times": {"this_property": ["The learned potential PET-OMat, relaxations of a supercell with a vacancy (79 atoms, 3 defect positions): 1.7 min on 16 vCPUs (AMD EPYC).", "r²SCAN+U relaxation in a fixed cell, 11 runs (9 k-points, spin-polarised): from 79 s (80 atoms, 4 steps) to 8.0 min (79 atoms, 21 steps) on 16 vCPUs (AMD EPYC), summing to 44 min.", "r²SCAN+U single point, 2 runs (10 atoms, spin-polarised): 14 s (72 k-points) and 16 s (144 k-points) on 4 vCPUs (AMD EPYC).", "r²SCAN+U single point, 2 runs (79 atoms, 18 k-points, spin-polarised): 1.8 to 2.2 min each on 16 vCPUs (AMD EPYC).", "Together these used 13 vCPU-hours.", "Its runs, timed or not, include those on the perfect crystal, but not any shared ones behind its element's energy."]}}